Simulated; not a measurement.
{"formula": "Tl2Cd2TeO6", "space_group": "C2/m", "property": "band gap under pressure", "method": {"name": "r²SCAN, from cells of slightly less and more volume with the shape and atoms relaxed, at 0 K", "program": "dft", "known_error": "In our tests of r²SCAN on nine mostly stiff crystals without moments, the gap's dE/d ln V was on average 1.0 eV from the measured one and its dE/dP 7 meV per GPa, though a soft crystal's error per GPa can be many times that."}, "notes": ["The slopes leave out spin–orbit coupling, which can change them.", "The remaining notes are on the crystal's structure and ground state.", "The gap of an oxide of Zn, Cd, In or tetravalent Sn in r²SCAN is often half the real one."], "caution": "Some of these results are doubtful; see the notes after them.", "structure": {"cell": {"a": 5.765, "b": 9.859, "c": 6.69, "beta": 106.25}, "sites": [["Tl", "4g", 0, 0.173, 0], ["Cd", "4h", 0, 0.336, 0.5], ["Te", "2c", 0, 0, 0.5], ["O", "4i", 0.2181, 0, 0.3207], ["O", "8j", 0.1994, 0.1422, 0.6652]], "relaxed_in": "r²SCAN", "starting_structure": "a calculated one, made by putting other elements into a structure from the Materials Project or the Crystallography Open Database and relaxing it with the learned potential PET-OMat"}, "values": {"gap_slope_with_pressure_meV_per_GPa": -26.7, "gap_slope_with_log_volume_eV": 1.9, "least_direct_gap_slope_with_log_volume_eV": null, "hydrostatic_bulk_modulus_GPa": 71.1}, "ground_state": {"method": "r²SCAN", "program": "dft", "energy_above_hull_meV_per_atom": 38, "band_gap_eV": 1.58, "band_gap_with_spin_orbit_eV": 1.52, "magnetic_order": "none"}, "notes_on_the_results": {"notes": ["With 2% less and more volume (steps of 0.02 in ln V), and the shape and atoms relaxed, the pressure changes by +1.50 and −1.35 GPa, which is a bulk modulus of 71.1 GPa. Each 1% of volume changes a by 0.22%, b by 0.23% and c by 0.42%, and the angles too.", "The r²SCAN gap changes by −41 meV when squeezed and by +36 meV when stretched, so dE/d ln V is 1.90 eV and dE/dP is −26.7 meV per GPa.", "The least direct gap changes by −40 meV when squeezed and by +17 meV when stretched. Those make no single slope. The squeezed side alone gives a dE/d ln V of 2.00 eV and the stretched side 0.86, and neither counts as a result."]}, "run_times": {"this_property": ["r²SCAN relaxation in a fixed cell, 9 runs (11 atoms, 245 k-points): from 5 s (1 step) to 21 s (4 steps) on 16 vCPUs, summing to 1.9 min.", "r²SCAN single point with band energies, 3 runs (11 atoms, 48 k-points, bands at 60 k-points): 14 to 38 s each on 4 vCPUs (Intel Xeon), summing to 66 s.", "Together these used 35 vCPU-minutes."]}}